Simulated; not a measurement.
{"formula": "DyH2I", "space_group": "R-3m", "property": "relaxed structure and formation energy", "method": {"name": "r²SCAN+rVV10", "program": "our DFT code", "known_error": "On layered crystals in our tests, it missed measured formation enthalpies by 0.08 eV per atom and volumes by 1.9% on average. Its competing phases and elements may have used any of our builds. Put on one zero, their energies agreed within 0.13 meV per atom in nine of ten, but about one magnetic run in fifty ended in another state."}, "notes": ["A learned potential took the relaxation's first steps, and DFT finished it. No distortion of lower symmetry was looked for, except any that an order of spins or orbitals brings, so the crystal may be unstable against one.", "The values with spin–orbit coupling rest on a further run, with no atom moved. All the others leave it out. In our tests on six compounds, our DFT code and VASP differed by 0.01 eV per atom on average in the coupling's effect on the formation energy.", "The hull is built from a list of measured and predicted phases of these elements, in the same method. Most of those were relaxed by a learned potential and then loosely by DFT, which in a few left the potential's cell as it was.", "The formation energy leaves out zero-point energy, which matters with so much hydrogen.", "A label such as H1 counts that element's sites, in the structure's order.", "Our list of phases has no other structure of this formula, so none was compared.", "Dy is calculated as trivalent, with its 4f electrons held in the core, so their moment and levels are left out. Its PAW file is pslibrary's, regenerated with an added f projector that was set by agreement with VASP.", "Holding 4f in the core leaves false steps in formation energy from one lanthanide to the next. The energy above the hull mostly cancels these steps. A frozen 4f shell overstates the lanthanides' contraction. In our r²SCAN tests against measured cells, insulators' volumes were typically 2% too large with Pr or Nd and 1 to 2% too small with Dy to Tm, against 0.5% too large with Y, La or Lu.", "The gap in r²SCAN+rVV10 is typically 20 to 30% too narrow, by our tests.", "Its values with spin–orbit coupling are our DFT code's without it, plus the changes that VASP finds in r²SCAN, since our DFT code can't add it with our PAW files that hold 4f electrons in the core."], "values": {"formation_energy_eV_per_atom": -1.075, "energy_above_hull_meV_per_atom": 2, "band_gap_eV": 1.88, "gap_is_direct": false, "least_direct_gap_eV": 2.26, "density_g_per_cm3": 6.91, "volume_Å3_per_atom": 17.52, "magnetic_order_without_4f_moments": "none", "formation_energy_with_spin_orbit_eV_per_atom": -1.064, "band_gap_with_spin_orbit_eV": 1.86, "least_direct_gap_with_spin_orbit_eV": 2.19, "dimensions_of_bonding": 2, "is_polar": false, "nearest_neighbours_Å": {"Dy–H": 2.21, "Dy–I": 3.09}, "neighbours": {"Dy": "7 H (1 at 2.21, 3 at 2.22 and 3 at 2.40 Å) and 3 I at 3.09 Å", "H1": "4 Dy (1 at 2.21 and 3 at 2.40 Å)", "H2": "3 Dy at 2.22 Å", "I": "3 Dy at 3.09 Å"}, "shortest_distances_of_other_pairs_Å": {"Dy–Dy": 3.83}, "lowest_mixture_of_other_formulas": [{"formula": "DyH3", "space_group": "P-3c1", "share_of_atoms": 0.5, "formation_energy_eV_per_atom": -0.751, "structure_is_from": "the Materials Project"}, {"formula": "DyHI2", "space_group": "P6_3/mmc", "share_of_atoms": 0.5, "formation_energy_eV_per_atom": -1.402, "structure_is_from": "OQMD"}], "energy_above_that_mixture_meV_per_atom": 2}, "structure": {"cell": {"a": 3.834, "c": 33.013}, "sites": [["Dy", "6c", 0, 0, 0.1191], ["H", "6c", 0, 0, 0.186], ["H", "6c", 0, 0, 0.457], ["I", "6c", 0, 0, 0.2795]], "relaxed_in": "r²SCAN+rVV10", "before_relaxation": {"source": "a calculated one, made by putting other elements into a structure from the Materials Project or the Crystallography Open Database and relaxing it with the learned potential PET-OMat", "space_group": "R-3m", "cell": {"a": 3.86, "c": 34.833}, "sites": [["Dy", "6c", 0, 0, 0.1214], ["H", "6c", 0, 0, 0.1852], ["H", "6c", 0, 0, 0.4592], ["I", "6c", 0, 0, 0.2741]]}}, "notes_on_the_results": {"notes": ["Through its 7 H and 3 I, Dy shares faces with 6 Dy, and edges with 3 Dy.", "The strongest bonds, judged by their lengths, form layers, and the shortest contact between those is I–I at 4.19 Å.", "The formation energy is relative to hcp Dy (taken without spin, though weak 5d moments would lower that metal by about 20 meV per atom in r²SCAN with 4f frozen), H₂ molecules and solid I₂.", "No moments survive from a start with parallel spins.", "The band gap is indirect, from Γ to a point near k = (0.31, 0.33, 1.27). The least direct gap lies at Γ. Here k is in the reciprocal axes of the conventional cell.", "In VASP's r²SCAN, the gap with spin–orbit coupling is 1.90 eV, against 1.92 eV without it."]}, "run_times": {"relaxation_and_ground_state": ["The learned potential PET-OMat, first guess at the structure, which DFT may not use (8 atoms): 5 s on 4 vCPUs (Intel Xeon).", "Our DFT code, r²SCAN+rVV10 single point (8 atoms, 100 k-points, spin-polarised): 13 s on 4 vCPUs (Intel Xeon).", "Our DFT code, r²SCAN+rVV10 relaxation (8 atoms, 100 k-points, 6 steps): 22 s on 4 vCPUs (Intel Xeon).", "Our DFT code, r²SCAN+rVV10 relaxation (8 atoms, 338 k-points, 2 steps): 9 s on 16 vCPUs (Intel Xeon).", "Our DFT code, r²SCAN+rVV10 single point with band energies, 3 runs (8 atoms, 100 k-points): from 8 s (bands at 15 k-points) to 12 s (bands at 11 k-points) on 4 vCPUs (Intel Xeon), summing to 30 s."]}}